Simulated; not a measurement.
{"formula": "Cs(NH3)NH2", "space_group": "Pnma", "property": "Bader charges", "method": {"name": "r²SCAN, with Bader's analysis of the density", "program": "our DFT code", "known_error": "In our tests on over 100 crystals, our DFT code's and VASP's mean charges of an element differed by 0.01 e in the median, and by about 0.3 e at most, in perchlorates, where our DFT code's match a calculation with all the electrons."}, "notes": ["Sites are numbered by element in the order of the structure's list, and are given only where an element's atoms differ by 0.05 e or more.", "A Bader charge is not an oxidation state: in a salt it's usually smaller, and in an alloy it also counts how the atoms share the space.", "Our own script averages the atoms' charges, and gives any maximum of the density on a bond between two like atoms of a non-metal or metalloid to those atoms.", "The remaining notes are on the crystal's structure and ground state.", "The gap in r²SCAN is typically 20 to 30% too narrow, by our tests."], "caution": "The crystal's structure or ground state is in some doubt; see the notes after the results.", "structure": {"cell": {"a": 7.015, "b": 5.636, "c": 9.813}, "sites": [["Cs", "4c", 0.2047, 0.25, 0.0541], ["N", "4c", 0.1217, 0.25, 0.3695], ["N", "4c", 0.387, 0.25, 0.7231], ["H", "4c", 0.1164, 0.25, 0.4738], ["H", "4c", 0.2426, 0.25, 0.7121], ["H", "4c", 0.2658, 0.25, 0.3522], ["H", "8d", 0.0882, 0.6009, 0.282]], "relaxed_in": "r²SCAN", "starting_structure": "a calculated one from the Materials Project"}, "values": {"mean_charges_e": {"Cs": 0.85, "N": -1.27, "H": 0.34}, "charges_of_unlike_sites_e": {"H1": 0.26, "H2": 0.35, "H3": 0.26, "H4": 0.41}, "mean_basin_volumes_Å3": {"Cs": 35.7, "N": 19.3, "H": 4.5}}, "ground_state": {"method": "r²SCAN", "program": "our DFT code", "energy_above_hull_meV_per_atom": 15, "magnetic_order": "none"}, "notes_on_the_results": {"notes": ["The remaining notes are on the crystal's structure and ground state.", "The crystal lies 15 meV per atom above another structure of this formula, one from the Materials Project in space group Pnma too but with its atoms arranged differently."]}, "run_times": {"this_property": ["Our DFT code, r²SCAN single point with Bader charges (32 atoms, 108 k-points): 8 s on 16 vCPUs (AMD EPYC)."]}}